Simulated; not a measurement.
{"formula": "Li2CdZrF8", "space_group": "I-4", "property": "phonon spectrum", "method": {"name": "harmonic phonons by finite displacements in r²SCAN", "program": "The DFT code for the forces and phonopy 4.13 for the interpolation, with our own scripts for the force constants and sums", "known_error": "In our tests of r²SCAN on insulators without moments, the highest optical frequency at Γ, without any longitudinal shift, was typically 1.3% from the measured one (91 crystals) and the entropy at 298 K 1.2% (62), with nine in ten within about 6 and 4%, but one soft polar mode was 30% too low."}, "notes": ["The force constants are from frozen waves at 4 distinct wavevectors, on a superlattice that is at least 10 Å across.", "The LO–TO splitting is from Born charges and ε∞ found by perturbation theory with r²SCAN.", "The optical frequencies at Γ are without the shift of the longitudinal modes.", "The sums over the modes are given whether or not the crystal survives to each temperature, and leave out anharmonicity and thermal expansion.", "An instability between the calculated wavevectors could be missed, as could a weak one to a uniform strain.", "The Debye temperature is that of a Debye spectrum with the same mean frequency, and can lie far from the usual one, which rests on the sound waves.", "The dispersion's lines are in the reciprocal axes of the conventional cell, and run from Γ up to the wave that doubles the primitive cell. A point with * is interpolated, which is least sure for the lowest branches, and can make a real mode imaginary. At ζ = 0 the longitudinal modes have their shift for that direction.", "Wavevectors q are in the reciprocal axes of the conventional cell.", "The remaining notes are on the crystal's structure and ground state.", "The gap of a halide in r²SCAN is typically 25 to 35% too narrow, by our tests."], "structure": {"cell": {"a": 5.084, "c": 10.509}, "sites": [["Li", "2a", 0, 0, 0], ["Li", "2c", 0, 0.5, 0.25], ["Cd", "2b", 0, 0, 0.5], ["Zr", "2d", 0, 0.5, 0.75], ["F", "8g", 0.1515, 0.287, 0.912], ["F", "8g", 0.1847, 0.7833, 0.3212]], "relaxed_in": "r²SCAN", "starting_structure": "a calculated one, made by putting other elements into a structure from the Materials Project or the Crystallography Open Database and relaxing it with the learned potential PET-OMat"}, "values": {"has_imaginary_modes": false, "highest_frequency_cm-1": 607, "optical_frequencies_at_gamma_cm-1": [110, 110, 150, 150, 172, 172, 173, 179, 179, 201, 232, 269, 284, 284, 296, 331, 331, 339, 352, 352, 363, 370, 373, 408, 416, 416, 425, 443, 445, 445, 491, 491, 525], "highest_longitudinal_frequency_at_gamma_cm-1": 607, "frequencies_at_zone_boundary_cm-1": {"q = (1/2, 0, 1/2)": [53, 74, 92, 114, 120, 143, 154, 166, 169, 178, 194, 196, 222, 250, 263, 280, 287, 303, 315, 323, 339, 342, 356, 367, 373, 391, 394, 400, 421, 439, 450, 454, 477, 488, 528, 590], "q = (1/2, 1/2, 0)": [61, 84, 97, 101, 137, 138, 146, 157, 158, 168, 200, 204, 215, 255, 266, 287, 290, 297, 314, 322, 324, 341, 356, 368, 386, 395, 403, 405, 430, 449, 456, 456, 473, 497, 517, 546], "q = (0, 0, 1)": [65, 65, 84, 84, 127, 127, 133, 159, 161, 186, 186, 194, 228, 228, 267, 278, 278, 284, 309, 309, 316, 352, 371, 371, 384, 403, 417, 417, 419, 447, 462, 462, 493, 493, 542, 543]}, "dispersion_cm-1": {"(ζ, 0, 0)": {"ζ = 0": [0, 0, 0, 110, 127, 150, 150, 172, 173, 175, 179, 194, 201, 231, 269, 284, 291, 296, 331, 339, 346, 352, 358, 363, 370, 373, 408, 416, 425, 428, 443, 445, 481, 491, 525, 607], "ζ = 1/2*": [53, 70, 101, 105, 112, 142, 156, 164, 171, 178, 197, 202, 222, 251, 256, 280, 289, 301, 314, 330, 338, 349, 351, 357, 376, 379, 398, 408, 429, 433, 451, 453, 478, 486, 528, 591], "ζ = 1": [65, 65, 84, 84, 127, 127, 133, 159, 161, 186, 186, 194, 228, 228, 267, 278, 278, 284, 309, 309, 316, 352, 371, 371, 384, 403, 417, 417, 419, 447, 462, 462, 493, 493, 542, 543]}, "(ζ, ζ, 0)": {"ζ = 0": [0, 0, 0, 110, 127, 150, 150, 172, 173, 175, 179, 194, 201, 231, 269, 284, 291, 296, 331, 339, 346, 352, 358, 363, 370, 373, 408, 416, 425, 428, 443, 445, 481, 491, 525, 607], "ζ = 1/4*": [51, 59, 84, 113, 125, 133, 155, 158, 164, 182, 196, 203, 211, 246, 257, 288, 291, 304, 318, 329, 330, 348, 354, 367, 370, 385, 400, 418, 422, 435, 449, 462, 464, 492, 521, 591], "ζ = 1/2": [61, 84, 97, 101, 137, 138, 146, 157, 158, 168, 200, 204, 215, 255, 266, 287, 290, 297, 314, 322, 324, 341, 356, 368, 386, 395, 403, 405, 430, 449, 456, 456, 473, 497, 517, 546]}, "(0, 0, ζ)": {"ζ = 0": [0, 0, 0, 110, 110, 150, 151, 172, 172, 179, 179, 199, 201, 232, 284, 284, 287, 296, 331, 331, 341, 352, 352, 366, 373, 408, 410, 416, 416, 442, 445, 445, 491, 491, 525, 561], "ζ = 1/2*": [43, 43, 91, 98, 98, 144, 151, 151, 167, 183, 183, 195, 213, 230, 277, 284, 284, 304, 313, 313, 314, 355, 367, 367, 396, 400, 413, 415, 415, 444, 455, 455, 492, 492, 531, 555], "ζ = 1": [65, 65, 84, 84, 127, 127, 133, 159, 161, 186, 186, 194, 228, 228, 267, 278, 278, 284, 309, 309, 316, 352, 371, 371, 384, 403, 417, 417, 419, 447, 462, 462, 493, 493, 542, 543]}}, "density_of_states": {"bin_width_cm-1": 40, "percent_of_modes": [0, 5, 8, 8, 11, 6, 6, 10, 10, 10, 9, 8, 4, 3, 2, 0]}, "mean_frequency_cm-1": 297, "mean_frequency_by_element_cm-1": {"Li": 398, "Cd": 136, "Zr": 245, "F": 298}, "debye_temperature_of_the_mean_frequency_K": 569, "widest_gap_cm-1": 9, "branch_groups": [{"branches": 34, "range_cm-1": [0, 502], "kinetic_energy_percent": {"F": 67, "Li": 16}}, {"branches": 2, "range_cm-1": [511, 607], "kinetic_energy_percent": {"F": 60, "Li": 31}}], "zero_point_energy_meV_per_atom": 55.2, "vibrational_free_energy_meV_per_atom": {"50 K": 55, "100 K": 53, "200 K": 43, "298 K": 24, "600 K": -71, "1000 K": -255}, "vibrational_entropy_J_per_K_mol_atoms": {"50 K": 1.5, "100 K": 5.4, "200 K": 14.4, "298 K": 21.9, "600 K": 37.7, "1000 K": 50.0}, "isochoric_heat_capacity_J_per_K_mol_atoms": {"50 K": 3.2, "100 K": 8.8, "200 K": 17.0, "298 K": 20.6, "600 K": 23.7, "1000 K": 24.5}, "isochoric_specific_heat_at_298_K_J_per_g_K": 0.67, "mean_on_site_force_constant_N_per_m": {"Li": 70, "Cd": 161, "Zr": 438, "F": 118}, "rms_displacement_along_one_axis_at_298_K_Å": {"Li": 0.118, "Cd": 0.088, "Zr": 0.078, "F": 0.112}, "rms_displacement_along_one_axis_at_0_K_Å": {"Li": 0.084, "Cd": 0.038, "Zr": 0.035, "F": 0.063}, "rms_displacement_by_axis_at_298_K_Å": {"Li": {"c": 0.136, "perpendicular to c": 0.108}, "Cd": {"c": 0.08, "perpendicular to c": 0.092}, "Zr": {"c": 0.073, "perpendicular to c": 0.08}, "F": {"c": 0.109, "perpendicular to c": 0.113}}}, "ground_state": {"method": "r²SCAN", "program": "dft", "energy_above_hull_meV_per_atom": 0, "magnetic_order": "none"}, "notes_on_the_results": {"notes": ["The zone's boundary is listed only where a wave doubles the cell. The softest mode there has 48% of its kinetic energy on F, 24% on Zr and 24% on Cd, and moves the atoms mostly perpendicular to c. F moves furthest."]}, "run_times": {"this_property": ["r²SCAN single point, 21 runs (12 atoms, 128 k-points): 16 to 33 s each on 4 vCPUs (Intel Xeon), summing to 11 min.", "r²SCAN single point, 64 runs (24 atoms, 64 k-points): 6 to 25 s each on 16 vCPUs, summing to 16 min.", "r²SCAN DFPT permittivity and Born charges with their ground state (12 atoms, 75 k-points, further k-points of its own for the field's response): 5 s on 16 vCPUs (AMD EPYC).", "phonopy, phonon spectrum and thermal properties from given force constants (12 atoms): 16 s on 4 vCPUs (Intel Xeon).", "phonopy, phonon density of states from given force constants (12 atoms): 8 s on 4 vCPUs (Intel Xeon).", "phonopy, phonon dispersion from given force constants (12 atoms): 2 s on 4 vCPUs (Intel Xeon).", "Together these used 5.0 vCPU-hours."]}}